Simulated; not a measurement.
{"formula": "BaCO3", "space_group": "Pmmn", "property": "point defect", "of": {"defect": "interstitial Ba"}, "method": {"name": "r²SCAN supercell at one k-point, searched from several starting structures in PBEsol, corrected for its size, and set against HSE06's band edges", "program": "VASP 6.6.1, with our DFT code for the band edges and the permittivity, and pydefect 0.10.1 for the correction"}, "notes": ["Charges from +2 to −2 were calculated, in a supercell of 80 atoms whose images lie 10.8 Å apart. There, at one mean-value k-point, away from Γ, VASP relaxed eight defect structures with PBEsol, and then, with r²SCAN, the best at each charge that the defect held. A relaxation stops, often at its first step in the second functional, once it is predicted to gain under 4 meV more in the first or 8 meV in the second, and that gain is counted. One that runs out of steps may have up to 50 meV left. The size correction (after Kumagai and Oba) uses a static permittivity of 10.7 to 15.8 by axis.", "Only its likeliest places were calculated, so a lower one may have been missed. Only the nearest neighbours are listed, so longer bonds may be left out.", "The remaining notes are on the crystal's structure and ground state.", "The gap in r²SCAN is typically 20 to 30% too narrow, by our tests."], "caution": "Some of these results are doubtful; see the notes after them.", "structure": {"origin_choice": 2, "cell": {"a": 5.188, "b": 5.539, "c": 4.627}, "sites": [["Ba", "2a", 0.25, 0.25, 0.1226], ["C", "2b", 0.25, 0.75, 0.4952], ["O", "2b", 0.25, 0.75, 0.216], ["O", "4e", 0.25, 0.5486, 0.6342]], "relaxed_in": "r²SCAN", "starting_structure": "a calculated one from the Materials Cloud three-dimensional crystals database, as copied in the data set Massive Atomic Diversity"}, "values": {"stable_charges": null, "transition_levels": null}, "ground_state": {"method": "r²SCAN", "program": "our DFT code", "energy_above_hull_meV_per_atom": 47, "magnetic_order": "none"}, "notes_on_the_results": {"notes": ["The band edges are HSE06's, by our DFT code, 6.5 eV apart. Aligned by the mean electrostatic potential, HSE06's valence-band top lies 0.89 eV below r²SCAN's, and its conduction-band bottom 0.40 eV above r²SCAN's, whose gap is 5.19 eV with the supercell's settings. Unless it is said below, a deep level stays put while those edges move, so its depth changes by that edge's shift.", "The defect's levels aren't settled, since at a charge of +1 and −1 a run didn't finish or didn't settle, and at a charge of +2 and −2 the whole cell rearranged. Started from the same rearrangement, the perfect supercell gains nothing that matters in PBEsol, so the rearrangement is the defect's own, and reaches too far for this cell.", "The study goes on without counting those runs of the defect, so none of the numbers below is settled. That leaves no calculated state at a charge of +2, +1, −1 and −2, though one there may be stable. It may lie far lower, so any formation energy below may be far too high, and any charge beyond those that were calculated is a guess. The states that are counted give no level in the gap.", "At a charge of 0, it has 7 O at 2.40 to 2.82 Å and 1 C at 2.65 Å, and one Ba atom has moved 1.5 Å away from it.", "Formation energy, not settled: 8.42 eV with the Fermi level in mid-gap (8.42 eV at the valence-band top and 8.42 eV at the conduction-band bottom), under the conditions of growth that favour the defect most, with a chemical potential, counted from the element at 0 K, of −2.27 eV for Ba, in equilibrium with elemental C and solid BaO from the Materials Project. Under the conditions that favour it least, it costs 4.55 eV more.", "At a charge of +2, +1, 0, −1 and −2 at least one starting structure didn't settle, or rearranged the whole cell, and is left out.", "These further numbers aren't settled. States at a charge of +2 and −2 aren't counted, since the whole cell rearranged. If they are counted, then by r²SCAN's own states, at +2, 0 and −2, (+2/0) lies 1.98 eV below the conduction-band bottom, and (0/−2) lies 1.62 eV below the conduction-band bottom. The formation energy in mid-gap is then 5.91 eV, under the conditions of growth that favour the defect most.", "The remaining notes are on the crystal's structure and ground state.", "The crystal lies 47 meV per atom above another structure of this formula, a measured one (COD 9013804) in space group Pnma."], "on_the_method": {"known_error": "This sort of defect wasn't checked systematically, but donors' levels deeper than 0.1 eV were 0.4 eV from measured ones on average, and anion vacancies' 0.6 eV; formation energies were 0.5 eV off for Schottky and Frenkel pairs, nearly all in halides, and a like calculation of neutral oxygen vacancies was 0.8 eV off."}}, "run_times": {"this_property": ["Our DFT code, r²SCAN single point (10 atoms, 72 k-points): 6 s on 4 vCPUs (AMD EPYC).", "Our DFT code, HSE06 single point with band energies (10 atoms, 36 k-points, bands at 4 k-points): 25 s on 16 vCPUs (AMD EPYC).", "Our DFT code, r²SCAN single point with band energies (10 atoms, 192 k-points, bands at 4 k-points): 10 s on 4 vCPUs (AMD EPYC).", "Our DFT code, r²SCAN DFPT Γ-point phonons, permittivity and Born charges with their ground state (10 atoms, 72 k-points, further k-points of its own for the field's response): 20 s on 16 vCPUs (AMD EPYC).", "pydefect, finite-size charge corrections, 10 runs: 2 to 5 s each on 4 vCPUs, summing to 28 s.", "Its runs, timed or not, include those on the perfect crystal, and any on an element, but not those behind its hull of competing phases."]}}